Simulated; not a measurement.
{"formula": "SrRuO4Cl", "space_group": "P-1", "property": "band gap", "method": {"name": "HSE06, without phonons or spin–orbit coupling", "program": "dft", "known_error": "In our one test on a magnet of a 4d or 5d metal HSE06's gap was about 2 eV wider than the measured one, and in 44 magnetic insulators of 3d metals it missed by 0.7 eV on average."}, "notes": ["The least direct gap is taken within one spin.", "An atomic sphere holds only a third to three quarters of a 4d or 5d ion's spin.", "Coordinates of k are in the reciprocal axes of the conventional cell.", "The remaining notes are on the crystal's structure and ground state.", "r²SCAN can choose the wrong magnetic order, or give one to a crystal that really has none."], "caution": "The crystal's structure or ground state is in some doubt; see the notes after the results.", "structure": {"cell": {"a": 5.487, "b": 7.207, "c": 7.255, "alpha": 77.62, "beta": 72.03, "gamma": 82.16}, "sites": [["Sr", "2i", 0.2273, 0.381, 0.2222], ["Ru", "2i", 0.4096, 0.796, 0.3322], ["Cl", "2i", 0.1892, 0.7184, 0.9048], ["O", "2i", 0.1608, 0.6471, 0.461], ["O", "2i", 0.2793, 0.0135, 0.2471], ["O", "2i", 0.3864, 0.217, 0.5281], ["O", "2i", 0.4353, 0.3224, 0.8611]], "relaxed_in": "r²SCAN", "starting_structure": "a calculated one from the Alexandria database"}, "values": {"band_gap_eV": 1.57, "gap_type": "indirect", "valence_top_at": "zone-boundary point k = (0.5, 0.5, 0)", "conduction_bottom_at": "zone-boundary point k = (0, 0.5, 0.5)", "least_direct_gap_eV": 1.64, "least_direct_gap_at": "zone-boundary point k = (0, 0, 0.5)", "sizes_of_the_largest_moments_within_atomic_spheres_μB": {"Ru": 0.38, "O": 0.15}}, "ground_state": {"method": "r²SCAN", "program": "dft", "energy_above_hull_meV_per_atom": 84, "band_gap_eV": 0.27, "magnetic_order": "ferromagnetic", "kind_of_order_is_decided_in_this_method": false}, "notes_on_the_results": {"notes": ["Both edges belong to the majority spin.", "The remaining notes are on the crystal's structure and ground state.", "The crystal's relaxation began in space group C2/m with 14 atoms in the primitive cell, and didn't keep that symmetry.", "The magnetic order is undecided, since the lowest states are too close to rank with confidence.", "The gap depends on the order: in r²SCAN and on the same k-points, another state, with opposed spins and no net moment, has a gap that is 0.09 eV wider.", "The ground state leaves out spin–orbit coupling, which is strong on Ru, and can change or remove the moments, and with them the order and any gap."]}, "run_times": {"this_property": ["HSE06 single point with band energies, 2 runs (14 atoms, 36 k-points, spin-polarised): 52 s (bands at 9 k-points) and 74 s (bands at 7 k-points) on 16 vCPUs (Intel Xeon)."]}}